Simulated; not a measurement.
{"formula": "Sr2SnS4", "space_group": "P2_1/c", "property": "relaxed structure and formation energy", "method": {"name": "r²SCAN+rVV10", "program": "dft"}, "notes": ["A learned potential took the relaxation's first steps, and DFT finished it. No distortion of lower symmetry was looked for, except any that an order of spins or orbitals brings, so the crystal may be unstable against one.", "The values with spin–orbit coupling rest on a further run, with no atom moved. All the others leave it out.", "The hull is built from a list of measured and predicted phases of these elements, in the same method. Most of those were relaxed by a learned potential and then loosely by DFT, which in a few left the potential's cell as it was.", "A label such as Sr1 counts that element's sites, in the structure's order.", "The formation energy is relative to fcc Sr (ferromagnetic in r²SCAN+rVV10, unlike the real metal; the moments lower that metal by about 8 meV per Sr atom), grey Sn and orthorhombic S₈.", "The gap in r²SCAN+rVV10 is typically 20 to 30% too narrow, by our tests."], "structure": {"cell": {"a": 8.367, "b": 8.15, "c": 11.458, "beta": 111.38}, "sites": [["Sr", "4e", 0.0462, 0.2184, 0.3621], ["Sr", "4e", 0.4518, 0.1362, 0.1781], ["Sn", "4e", 0.2938, 0.6863, 0.9815], ["S", "4e", 0.0694, 0.6192, 0.4198], ["S", "4e", 0.2349, 0.0227, 0.6075], ["S", "4e", 0.2723, 0.597, 0.7774], ["S", "4e", 0.4306, 0.1887, 0.9093]], "relaxed_in": "r²SCAN+rVV10", "before_relaxation": {"source": "a guess, made by putting other elements into another crystal's structure, and relaxing or resizing it with learned potentials", "space_group": "P2_1/c", "cell": {"a": 8.263, "b": 8.362, "c": 11.543, "beta": 112.04}, "sites": [["Sr", "4e", 0.0446, 0.2119, 0.3628], ["Sr", "4e", 0.4443, 0.1343, 0.1782], ["Sn", "4e", 0.2925, 0.6888, 0.9805], ["S", "4e", 0.0599, 0.6249, 0.4191], ["S", "4e", 0.2381, 0.0173, 0.6061], ["S", "4e", 0.2759, 0.6042, 0.7785], ["S", "4e", 0.428, 0.1859, 0.9084]]}}, "values": {"formation_energy_eV_per_atom": -1.622, "energy_above_hull_meV_per_atom": 46, "cohesive_energy_eV_per_atom": 4.43, "band_gap_eV": 2.32, "gap_is_direct": true, "least_direct_gap_eV": 2.32, "density_g_per_cm3": 3.85, "volume_Å3_per_atom": 25.99, "magnetic_order": "none", "formation_energy_with_spin_orbit_eV_per_atom": -1.62, "band_gap_with_spin_orbit_eV": 2.32, "least_direct_gap_with_spin_orbit_eV": 2.32, "dimensions_of_bonding": 3, "is_polar": false, "nearest_neighbours_Å": {"Sn–S": 2.36, "Sr–S": 2.9}, "neighbours": {"Sr1": "8 S at 2.97 to 3.53 Å", "Sr2": "7 S at 2.90 to 3.26 Å", "Sn": "4 S at 2.36 to 2.41 Å [SnS₄ tetrahedron, angles 98 to 114°]", "S1": "1 Sn at 2.36 Å and 3 Sr (1 at 3.12, 1 at 3.27 and 1 at 3.32 Å)", "S2 and S4": "1 Sn at 2.40 to 2.41 Å and 4 Sr at 3.05 to 3.26 Å", "S3": "1 Sn at 2.39 Å and 4 Sr (3 at 2.90 to 3.08 and 1 at 3.53 Å)"}, "shortest_distances_of_other_pairs_Å": {"Sr–Sn": 3.58}, "lowest_mixture_of_other_formulas": [{"formula": "SrSnS3", "space_group": "Pnma", "share_of_atoms": 0.714, "formation_energy_eV_per_atom": -1.339, "structure_is_from": "the Materials Project"}, {"formula": "SrS", "space_group": "Fm-3m", "share_of_atoms": 0.286, "formation_energy_eV_per_atom": -2.489, "structure_is_from": "the Materials Project"}], "energy_above_that_mixture_meV_per_atom": 46}, "measured": ["Measured on Sr2SnS4 (orthorhombic): density 3.76 g/cm³ (X-ray density).", "Measured on Sr2SnS4 (orthorhombic): density 3.66 g/cm³ (alternative orthorhombic cell, X-ray density).", "Measured on Sr2SnS4 (Ama2): volume 26.61 Å³/atom (diffraction)."], "notes_on_the_results": {"notes": ["Through its 8 S, Sr1 shares edges with 7 Sr and 3 Sn, and corners with 7 Sr and 2 Sn. Through its 7 S, Sr2 shares faces with 2 Sr, edges with 4 Sr and 2 Sn, and corners with 7 Sr and 3 Sn. Through its 4 S, Sn shares edges with 5 Sr, and corners with 5 Sr.", "Another structure of this formula, a measured one (COD 1536641) in space group Ama2, lies 26 meV per atom below the crystal. That structure has a formation energy of −1.648 eV per atom and 26.7 Å³ per atom, and is listed with 14 atoms in its primitive cell. On its own mesh of k-points, that structure's gap is 3.0 eV in r²SCAN+rVV10.", "The relaxed crystal is itself among the listed phases, one built by analogy with a form of Ba₂SnS₄.", "No moments survive from a start with parallel spins.", "The band gap is direct, at Γ."], "on_the_method": {"known_error": "On compounds with a large volume per atom in our tests, it missed measured formation enthalpies by 0.06 eV per atom and volumes by 1.7% on average. Its competing phases and elements may have used any of our builds. Put on one zero, their energies agreed within 0.13 meV per atom in nine of ten, but about one magnetic run in fifty ended in another state."}}, "run_times": {"relaxation_and_ground_state": ["The learned potential PET-MAD, first guess at the structure, which DFT may not use (28 atoms): 15 s on 4 vCPUs (AMD EPYC).", "r²SCAN+rVV10 single point, 2 runs (28 atoms): 18 s (18 k-points, spin-polarised) and 21 s (60 k-points) on 16 vCPUs (Intel Xeon).", "r²SCAN+rVV10 single point (28 atoms, 12 k-points): 25 s on 4 vCPUs (Intel Xeon).", "r²SCAN+rVV10 relaxation (28 atoms, 18 k-points, 5 steps): 20 s on 16 vCPUs (Intel Xeon).", "r²SCAN+rVV10 single point with band energies, 2 runs (28 atoms, 18 k-points): 18 s (bands at 5 k-points) and 47 s (bands at 56 k-points) on 16 vCPUs (Intel Xeon).", "r²SCAN+rVV10+SOC single point with band energies (28 atoms, 12 k-points, bands at 13 k-points): 82 s on 16 vCPUs (Intel Xeon).", "Together these used 58 vCPU-minutes."]}}